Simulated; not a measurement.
{"formula": "Pb2SeI2", "space_group": "R-3m", "property": "relaxed structure and formation energy", "method": {"name": "r²SCAN+rVV10", "program": "dft", "known_error": "On layered crystals in our tests, it missed measured formation enthalpies by 0.08 eV per atom and volumes by 1.9% on average. Its competing phases and elements may have used any of our builds. Put on one zero, their energies agreed within 0.13 meV per atom in nine of ten, but about one magnetic run in fifty ended in another state."}, "notes": ["A learned potential took the relaxation's first steps, and DFT finished it. No distortion of lower symmetry was looked for, except any that an order of spins or orbitals brings, so the crystal may be unstable against one.", "The values with spin–orbit coupling rest on a further run, with no atom moved. All the others leave it out. In our tests on four compounds of Pb, formation energies lay 0.12 eV per atom below measured enthalpies on average without the coupling, and 0.03 below with it.", "The hull is built from a list of measured and predicted phases of these elements, in the same method. Most of those were relaxed by a learned potential and then loosely by DFT, which in a few left the potential's cell as it was.", "Without spin–orbit coupling, which lowers free atoms of Tl, Pb, Bi and Po, the cohesive energy is too high.", "The formation energy is relative to fcc Pb, trigonal Se and solid I₂.", "Our list of phases has no other structure of this formula, so none was compared.", "Without spin–orbit coupling, the gap in r²SCAN+rVV10 of a compound of Pb, Bi or Po can be far wider than the real one, as it is in PbTe and Bi₂Te₃.", "With spin–orbit coupling a gap in r²SCAN+rVV10 is usually too narrow, so it needn't be nearer the real one than the gap without."], "structure": {"cell": {"a": 4.444, "c": 31.991}, "sites": [["Pb", "6c", 0, 0, 0.3872], ["Se", "3a", 0, 0, 0], ["I", "6c", 0, 0, 0.2185]], "relaxed_in": "r²SCAN+rVV10", "before_relaxation": {"source": "a calculated one, made by putting other elements into a structure from the Materials Project or the Crystallography Open Database and relaxing it with the learned potential PET-OMat", "space_group": "R-3m", "cell": {"a": 4.535, "c": 33.074}, "sites": [["Pb", "6c", 0, 0, 0.3856], ["Se", "3a", 0, 0, 0], ["I", "6c", 0, 0, 0.2226]]}}, "values": {"formation_energy_eV_per_atom": -0.7, "energy_above_hull_meV_per_atom": 8, "cohesive_energy_eV_per_atom": 3.06, "band_gap_eV": 1.61, "gap_is_direct": true, "least_direct_gap_eV": 1.61, "density_g_per_cm3": 6.8, "volume_Å3_per_atom": 36.48, "magnetic_order": "none", "formation_energy_with_spin_orbit_eV_per_atom": -0.604, "band_gap_with_spin_orbit_eV": 0.92, "least_direct_gap_with_spin_orbit_eV": 0.92, "dimensions_of_bonding": 2, "is_polar": false, "nearest_neighbours_Å": {"Pb–Se": 3.09, "Pb–I": 3.22}, "neighbours": {"Pb": "3 Se at 3.09 Å and 3 I at 3.22 Å [PbSe₃I₃ octahedron]", "Se": "6 Pb at 3.09 Å", "I": "3 Pb at 3.22 Å"}, "lowest_mixture_of_other_formulas": [{"formula": "PbI2", "space_group": "P6_3mc", "share_of_atoms": 0.6, "formation_energy_eV_per_atom": -0.732, "structure_is_from": "the Materials Project"}, {"formula": "PbSe", "space_group": "Fm-3m", "share_of_atoms": 0.4, "formation_energy_eV_per_atom": -0.669, "structure_is_from": "the Materials Project"}], "energy_above_that_mixture_meV_per_atom": 8}, "notes_on_the_results": {"notes": ["Through its 3 Se and 3 I, Pb shares edges with 9 Pb, and corners with 3 Pb (Pb–Se–Pb 180°).", "The strongest bonds, judged by their lengths, form layers, and the shortest contact between those is I–I at 4.19 Å.", "No moments survive from a start with parallel spins.", "The band gap is direct, at Γ."]}, "run_times": {"relaxation_and_ground_state": ["r²SCAN+rVV10 single point, 2 runs (5 atoms): 3 s (49 k-points) and 4 s (50 k-points, spin-polarised) on 4 vCPUs (AMD EPYC 9R45).", "r²SCAN+rVV10 relaxation, 2 runs (5 atoms): 11 s (338 k-points, 4 steps) and 12 s (50 k-points, 6 steps) on 4 vCPUs (Intel Xeon).", "r²SCAN+rVV10 single point with band energies, 2 runs (5 atoms, 50 k-points): 4 s (bands at 7 k-points) and 8 s (bands at 48 k-points) on 4 vCPUs (Intel Xeon 6975P-C).", "r²SCAN+rVV10+SOC single point with band energies, 2 runs (5 atoms, 49 k-points): 6 s (bands at 7 k-points) and 33 s (with a search for the band edges over many further k-points) on 4 vCPUs (Intel Xeon).", "Together these used 5.4 vCPU-minutes."]}}